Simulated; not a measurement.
{"formula": "CdUO4", "space_group": "Cmmm", "property": "orbital make-up of the electronic states", "method": {"name": "r²SCAN, with Löwdin's projections of the states", "program": "our DFT code", "known_error": "In our tests on 61 crystals, our DFT code and VASP agreed within 0.05 eV on a centre and 1 point on a share nine times in ten, but another choice of orbitals often changes a share by 10 to 60% of itself, and typically moves a centre by 0.1 eV, or by 0.3 for an early metal's d and 0.7 for a metal's p."}, "notes": ["Our DFT code projects the states on free atoms' orbitals, made orthogonal by Löwdin's method, and our own script averages over energy, so counts and shares are approximate.", "A shell's centre is the mean energy of the middle 80% of its filled states, over all its element's atoms, and its marks are the means around their 10% and 90% points. Its count includes its share of the bonds, so a formally empty shell has one too.", "What a shell has below the lowest energy that is counted, as in the 2s bands of N, O and F, is left out, so its count can be short.", "In our tests against measurement (in arXiv:1505.05245 and arXiv:2007.11150), r²SCAN put the d states of Zn and Cd 1.6 to 3.2 eV too high.", "Energies are from the valence-band top, and states are counted down to −12 eV, or −17 for Cd 4d. A shell may have gaps between its marks, so its centre is a mean and needn't be a level. Weight in a distant band can pull a mark far out, and the centre too.", "In reality the 5f states of U are much changed by spin–orbit coupling and by correlation, which are left out, so their figures are only a rough guide.", "The shares of the highest filled and the lowest empty state are means over any states that are degenerate with them. Those within 0.3 eV can differ, since a flatter band nearby can outweigh that state.", "The rest of the states lies in shells that aren't named, such as most elements' outer s, or in no orbital, as between the atoms. Most metals' empty p shells aren't projected on, so their neighbours' counts and shares take in part of that weight.", "The d shell of U is wide enough to take in part of the neighbours' states, so its weight in the filled states can be too high.", "The remaining notes are on the crystal's structure and ground state.", "Where empty 5f levels set the gap, that in r²SCAN can be far narrower than a hybrid functional's, and we haven't tested it against measurement.", "With spin–orbit coupling a gap in r²SCAN is usually too narrow, so it needn't be nearer the real one than the gap without."], "structure": {"cell": {"a": 6.871, "b": 7.059, "c": 3.526}, "sites": [["Cd", "2a", 0, 0, 0], ["U", "2c", 0.5, 0, 0.5], ["O", "4h", 0.217, 0, 0.5], ["O", "4i", 0, 0.32, 0]], "relaxed_in": "r²SCAN", "starting_structure": "a measured one from the Crystallography Open Database"}, "values": {"filled_shells": {"Cd 4d": {"electrons_per_atom": 9.9, "centre_eV": -6.2, "lower_mark_eV": -6.5, "upper_mark_eV": -4.5}, "U 6d": {"electrons_per_atom": 1.6, "centre_eV": -3.13, "lower_mark_eV": -4.8, "upper_mark_eV": -1.4}, "U 5f": {"electrons_per_atom": 2.5, "centre_eV": -1.72, "lower_mark_eV": -3.3, "upper_mark_eV": -0.5}, "O 2p": {"electrons_per_atom": 4.7, "centre_eV": -2.11, "lower_mark_eV": -4.3, "upper_mark_eV": -0.5}}, "shares_within_0.3_eV_of_the_valence_band_top_percent": {"O 2p": 76, "U 5f": 11, "Cd 4d": 4, "U 6d": 1, "the rest": 8}, "shares_within_0.3_eV_of_the_conduction_band_bottom_percent": {"U 5f": 98, "O 2p": 2}, "shares_of_the_highest_filled_state_percent": {"O 2p": 75, "U 5f": 15, "the rest": 9}, "shares_of_the_lowest_empty_state_percent": {"U 5f": 96, "O 2p": 3, "the rest": 1}}, "ground_state": {"method": "r²SCAN", "program": "our DFT code", "energy_above_hull_meV_per_atom": 0, "magnetic_order": "none"}, "run_times": {"this_property": ["Our DFT code, r²SCAN single point with density of states (6 atoms, 175 k-points, 1,936-point k-mesh for the density of states): 17 s on 4 vCPUs (AMD EPYC)."]}}